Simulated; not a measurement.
{"series": "Reduction of Ge(IV) with 1 × fluoride, at a net charge of q, to Ge(II), with a proton for each electron", "what_changes": "the net charge q, by protons", "about": "These values are gathered from the members' own records, and the series may have further members that aren't given here. A pair of members is compared in the methods that have both. The methods disagree on it if two put it in opposite orders, each by more than any stated margin, and it's otherwise too close to tell if one is within that margin. Signs are counted likewise. A percentage is null where the mean size is within the margin. Agreement between methods doesn't show that they're right.", "quantities": [{"quantity": "standard potential against the hydrogen electrode, in V, with 12 outer waters", "methods_and_checks": ["Single points in def2-TZVPD and SMD water, with any CCSD(T) in a local approximation (DLPNO) and near its basis limit, on B3LYP-D4's structures and vibrations of the lowest forms that a learned potential proposed, at 25 °C. Any CCSD(T) has ωB97M-V's outer waters. All methods share their arrangements, which scatter by about 6 kJ/mol a solute, so small differences between members may be chance. Against 76 potentials that were measured, or follow from measured constants, ωB97M-V's values with 12 outer waters were 0.20 V off on average (34% of their mean size), with a mean error of +0.12. The other methods' average misses were: PBE0-D3(BJ) 0.19, r²SCAN-D4 0.31, CCSD(T) 0.08 (on 12). Between like-charged cases that differ only in the ion or the ligand, the 104 changes were off by 35% of their measured mean size, and 96% of the 83 of 0.2 V or more had the right sign. Within one oxidation state, the 46 changes were off by 14% of their measured mean size, and 100% of the 35 of 0.2 V or more had the right sign. The check of ωB97M-V, whose marks were 0.3 V, 50% and 85%, was passed."], "members": [{"member": "q = 0", "note": "[GeF(OH)₃(H₂O)] + 2 H⁺ + 2 e⁻ ⇌ [GeF(OH)(H₂O)] + 2 H₂O.", "ωB97M-V": -0.23, "PBE0-D3(BJ)": -0.17, "r²SCAN-D4": -0.3}, {"member": "q = −1", "note": "[GeF(OH)₄]⁻ + 2 H⁺ + 2 e⁻ ⇌ [GeF(OH)₂]⁻ + 2 H₂O.", "ωB97M-V": -0.18, "PBE0-D3(BJ)": -0.11, "r²SCAN-D4": -0.25, "CCSD(T)": -0.13}, {"member": "q = −2", "note": "[GeF(OH)₅]²⁻ + 2 H⁺ + 2 e⁻ ⇌ [GeOF(OH)]²⁻ + 3 H₂O.", "ωB97M-V": -0.42, "PBE0-D3(BJ)": -0.25, "r²SCAN-D4": -0.46, "CCSD(T)": -0.22}], "agreement": {"margin": 0.05, "all methods": {"on_each_member's_sign": {"agree": 3, "disagree": 0}, "on_each_pair's_order": {"agree": 2, "disagree": 0, "too_close_to_tell": 1}}, "PBE0-D3(BJ) against ωB97M-V": {"on_each_member's_sign": {"agree": 3, "disagree": 0}, "on_each_pair's_order": {"agree": 2, "disagree": 0, "too_close_to_tell": 1}, "mean_difference": 0.1, "mean_absolute_difference_as_percent_of_the_mean_size": 36.1, "mean_absolute_difference_in_changes_between_members_as_percent_of_their_mean_size": 45.8}, "r²SCAN-D4 against ωB97M-V": {"on_each_member's_sign": {"agree": 3, "disagree": 0}, "on_each_pair's_order": {"agree": 2, "disagree": 0, "too_close_to_tell": 1}, "mean_difference": -0.06, "mean_absolute_difference_as_percent_of_the_mean_size": 21.7, "mean_absolute_difference_in_changes_between_members_as_percent_of_their_mean_size": 12.5}, "CCSD(T) against ωB97M-V": {"on_each_member's_sign": {"agree": 2, "disagree": 0}, "on_each_pair's_order": {"agree": 1, "disagree": 0}, "mean_difference": 0.125, "mean_absolute_difference_as_percent_of_the_mean_size": 41.7, "mean_absolute_difference_in_changes_between_members_as_percent_of_their_mean_size": 62.5}}}, {"quantity": "standard potential against the hydrogen electrode, in V, with no outer waters", "methods_and_checks": ["Single points in def2-TZVPD and SMD water, with any CCSD(T) in a local approximation (DLPNO) and near its basis limit, on B3LYP-D4's structures and vibrations of the lowest forms that a learned potential proposed, at 25 °C. Each species' form was chosen by ωB97M-V, allowing for outer waters, and so needn't be its lowest without them, or in another method. Against 76 potentials that were measured, or follow from measured constants, ωB97M-V's values with no outer waters were 0.47 V off on average (83% of their mean size), with a mean error of +0.43. The other methods' average misses were: PBE0-D3(BJ) 0.36, r²SCAN-D4 0.27, LC-ωPBE-D3(BJ) 0.44, CCSD(T) 0.29 (on 12). Between like-charged cases that differ only in the ion or the ligand, the 104 changes were off by 29% of their measured mean size, and 99% of the 83 of 0.2 V or more had the right sign. Within one oxidation state, the 46 changes were off by 18% of their measured mean size, and 100% of the 35 of 0.2 V or more had the right sign. The check of ωB97M-V, whose marks were 0.3 V, 50% and 85%, was missed."], "members": [{"member": "q = 0", "note": "[GeF(OH)₃(H₂O)] + 2 H⁺ + 2 e⁻ ⇌ [GeF(OH)(H₂O)₂] + H₂O.", "ωB97M-V": -0.21, "PBE0-D3(BJ)": -0.22, "r²SCAN-D4": -0.34, "LC-ωPBE-D3(BJ)": -0.33, "CCSD(T)": -0.17}, {"member": "q = −1", "note": "[GeF(OH)₄]⁻ + 2 H⁺ + 2 e⁻ ⇌ [GeF(OH)₂]⁻ + 2 H₂O.", "ωB97M-V": -0.13, "PBE0-D3(BJ)": -0.12, "r²SCAN-D4": -0.25, "LC-ωPBE-D3(BJ)": -0.21, "CCSD(T)": -0.08}, {"member": "q = −2", "note": "[GeF(OH)₅]²⁻ + 2 H⁺ + 2 e⁻ ⇌ [GeOF(OH)]²⁻ + 3 H₂O.", "ωB97M-V": -0.42, "PBE0-D3(BJ)": -0.36, "r²SCAN-D4": -0.53, "LC-ωPBE-D3(BJ)": -0.46, "CCSD(T)": -0.23}], "agreement": {"margin": 0.05, "all methods": {"on_each_member's_sign": {"agree": 3, "disagree": 0}, "on_each_pair's_order": {"agree": 3, "disagree": 0}}, "PBE0-D3(BJ) against ωB97M-V": {"on_each_member's_sign": {"agree": 3, "disagree": 0}, "on_each_pair's_order": {"agree": 3, "disagree": 0}, "mean_difference": 0.02, "mean_absolute_difference_as_percent_of_the_mean_size": 10.5, "mean_absolute_difference_in_changes_between_members_as_percent_of_their_mean_size": 24.1}, "r²SCAN-D4 against ωB97M-V": {"on_each_member's_sign": {"agree": 3, "disagree": 0}, "on_each_pair's_order": {"agree": 3, "disagree": 0}, "mean_difference": -0.12, "mean_absolute_difference_as_percent_of_the_mean_size": 47.4, "mean_absolute_difference_in_changes_between_members_as_percent_of_their_mean_size": 6.9}, "LC-ωPBE-D3(BJ) against ωB97M-V": {"on_each_member's_sign": {"agree": 3, "disagree": 0}, "on_each_pair's_order": {"agree": 3, "disagree": 0}, "mean_difference": -0.08, "mean_absolute_difference_as_percent_of_the_mean_size": 31.6, "mean_absolute_difference_in_changes_between_members_as_percent_of_their_mean_size": 27.6}, "CCSD(T) against ωB97M-V": {"on_each_member's_sign": {"agree": 3, "disagree": 0}, "on_each_pair's_order": {"agree": 3, "disagree": 0}, "mean_difference": 0.0933, "mean_absolute_difference_as_percent_of_the_mean_size": 36.8, "mean_absolute_difference_in_changes_between_members_as_percent_of_their_mean_size": 51.7}}}]}